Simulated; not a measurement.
{"formula": "Mg3Pt2", "space_group": "Immm", "property": "relaxed structure and formation energy", "method": {"name": "r²SCAN", "program": "our DFT code", "known_error": "On alloys and other crystals with few anions or none in our tests, it missed measured formation enthalpies by 0.05 eV per atom and volumes by 1.5% on average. Its competing phases and elements may have used one too. Put on one zero, their energies agreed within 0.13 meV per atom in nine of ten, but about one magnetic run in fifty ended in another state."}, "notes": ["A learned potential took the relaxation's first steps, and DFT finished it. No distortion of lower symmetry was looked for, except any that an order of spins or orbitals brings, so the crystal may be unstable against one.", "The values with spin–orbit coupling rest on a further run, with no atom moved. All the others leave it out. In our tests on six compounds, our DFT code and VASP differed by 0.01 eV per atom on average in the coupling's effect on the formation energy.", "The hull is built from a list of measured and predicted phases of these elements, in the same method. Most of those were relaxed by a learned potential and then loosely by DFT, which in a few left the potential's cell as it was.", "In our tests the cohesive energies of 22 transition metals missed by 0.4 eV per atom on average, and a compound carries its elements' errors in proportion.", "The states at the Fermi level are averaged over about 0.1 eV.", "A label such as Mg1 counts that element's sites, in the structure's order.", "The formation energy is relative to hcp Mg and fcc Pt."], "values": {"formation_energy_eV_per_atom": -0.796, "energy_above_hull_meV_per_atom": 24, "cohesive_energy_eV_per_atom": 4.09, "band_gap_eV": 0.0, "states_at_fermi_level_per_eV_per_atom": 0.31, "unenhanced_sommerfeld_coefficient_mJ_per_K2_per_mol_of_atoms": 0.72, "density_g_per_cm3": 8.69, "volume_Å3_per_atom": 17.69, "magnetic_order": "none", "formation_energy_with_spin_orbit_eV_per_atom": -0.77, "band_gap_with_spin_orbit_eV": 0.0, "states_at_fermi_level_with_spin_orbit_per_eV_per_atom": 0.29, "dimensions_of_bonding": 3, "is_polar": false, "nearest_neighbours_Å": {"Mg–Pt": 2.6}, "neighbours": {"Mg1": "4 Pt at 2.60 Å and 8 Mg (4 at 3.07 and 4 at 3.20 Å)", "Mg2": "6 Pt (2 at 2.71 and 4 at 2.87 Å) and 5 Mg (1 at 2.93, 2 at 3.07 and 2 at 3.20 Å)", "Pt": "8 Mg (2 at 2.60, 2 at 2.71 and 4 at 2.87 Å) and 1 Pt at 2.61 Å"}, "lowest_mixture_of_other_formulas": [{"formula": "Mg2Pt", "space_group": "I4/mcm", "share_of_atoms": 0.6, "formation_energy_eV_per_atom": -0.739, "structure_is_from": "the Materials Project"}, {"formula": "MgPt", "space_group": "P4/mmm", "share_of_atoms": 0.4, "formation_energy_eV_per_atom": -0.912, "structure_is_by_analogy": true}], "energy_above_that_mixture_meV_per_atom": 12}, "structure": {"cell": {"a": 4.202, "b": 5.69, "c": 7.398}, "sites": [["Mg", "2a", 0, 0, 0], ["Mg", "4j", 0.5, 0, 0.302], ["Pt", "4h", 0, 0.2295, 0.5]], "relaxed_in": "r²SCAN", "before_relaxation": {"source": "a calculated one from the Alexandria database", "space_group": "Immm", "cell": {"a": 4.237, "b": 5.721, "c": 7.474}, "sites": [["Mg", "2a", 0, 0, 0], ["Mg", "4j", 0.5, 0, 0.3027], ["Pt", "4h", 0, 0.2301, 0.5]]}}, "notes_on_the_results": {"notes": ["The crystal lies 24 meV per atom above another structure of this formula, one from our own calculations in space group C2/c. That structure has a formation energy of −0.820 eV per atom and 17.3 Å³ per atom, and is listed with 10 atoms in its primitive cell. On its own mesh of k-points, that structure's gap is zero in r²SCAN.", "The relaxed crystal is itself among the listed phases, one from Alexandria.", "No lower state came from starting with parallel spins."]}, "run_times": {"relaxation_and_ground_state": ["The learned potential PET-MAD, first guess at the structure, which DFT may not use (5 atoms): 14 s on 4 vCPUs (AMD EPYC).", "Our DFT code, r²SCAN single point, 5 runs (5 atoms): from 6 s (96 k-points, spin-polarised) to 12 s (1,152 k-points) on 4 vCPUs (AMD EPYC), summing to 45 s.", "Our DFT code, r²SCAN relaxation (5 atoms, 576 k-points, 5 steps): 19 s on 4 vCPUs (AMD EPYC).", "Our DFT code, r²SCAN single point with band energies (5 atoms, 576 k-points, bands at 398 k-points): 22 s on 4 vCPUs (AMD EPYC).", "Our DFT code, r²SCAN single point with density of states (5 atoms, 256 k-points, 2,048-point k-mesh for the density of states): 10 s on 4 vCPUs (AMD EPYC).", "Our DFT code, r²SCAN+SOC single point with density of states (5 atoms, 256 k-points, 2,048-point k-mesh for the density of states): 15 s on 16 vCPUs (AMD EPYC).", "Together these used 11 vCPU-minutes."]}}